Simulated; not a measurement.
{"material": "amorphous Si₀.₉P₀.₁O₂.₀₅ on 4H-SiC", "family": "amorphous insulators on GaN and silicon carbide", "design": {"channel": "4H-SiC", "host": "Si", "guest": "P", "share": 0.1, "nitrogen": 0}, "what": "one periodic stack of amorphous Si₀.₉P₀.₁O₂.₀₅ and 4H-SiC(0001), with two interfaces", "formula": "C120H24O84P4Si151", "method": "Quenched from the melt with the learned potential PET-MAD, and partly relaxed in r²SCAN with the channel's inner planes held. The barriers use this stack's line-up, HSE06 edges for the channel, and dielectric-dependent PBE0 edges for the vibrating glass. The channel is two mirrored halves, whose backs are capped with hydrogen and face each other across a gap.", "check_against_measurements": {"summary": "Barriers for holes were compared with 18 photoemission values from three groups, mostly of simple oxides on GaN. A change of insulator within one group's values was 0.63 eV off, against 1.03 eV for predicting no change, but among the metal oxides alone it was hardly better than predicting no change. Barriers for electrons failed the same check (1.6 eV off, no better than no change), and oxynitrides, the interface's own dipole and the other properties are unchecked.", "properties": {"barrier for holes": {"bar": "missed, with an error in a change of 0.63 eV, where 0.5 was allowed and predicting no change gives 1.03", "least_change_taken_as_resolved": "0.65 eV"}}, "failed": {"barrier for electrons": "an error in a change of 1.63 eV, against a bar of 0.50 and 1.60 for predicting no change"}}, "known_limit": "Against 12 measured cases on GaN and SiC, ten of this method's conduction edges were within about 0.8 eV, as often high as low. MgO's was about 3 eV too low, and that of an oxide of Al and Ti 1.5 eV too high. So a change in the barrier for electrons between insulators was no better than predicting none.", "caveats": ["By our own rule, a cell is partly crystallised if its cations' strongest Bragg peak is over half a perfect crystal's. Glassy ones have 0.15 to 0.4 of it, and some lie between.", "The hybrid's gaps of these glasses can miss those of real films by about 2 eV either way. Silica's is 9.9 eV against a measured 8.9 (Afanas'ev and Stesmans, 2000), and MgO's barriers on GaN are 2.3 eV for holes and 0.1 for electrons, against a measured 1.2 and 2.8 (Supardan and colleagues, 2019)."], "against_photoemission": "This very pair wasn't compared. In the check's SiO₂ on 4H-SiC, the insulator's conduction edge over the channel's valence edge is 0.13 eV above one group's measured value, and the barrier for holes is 0.88 eV above one group's measured value. This design may miss by another amount.", "quench_ps": 13.8, "partly_crystallised": false, "strongest_bragg_peak_of_the_cations": 0.285, "barriers_ev": {"electrons": 3.392, "holes": 3.187}, "r2scan_gap_at_one_k_point_ev": 2.942, "largest_force_left_ev_angstrom": 0.082, "structure_from_learned_potential": {"lattice_angstrom": [[9.228, 5.328, 0.0], [-9.228, 5.328, 0.0], [0.0, 0.0, 46.524]], "sites_fractional": [["Si", 0.0014, 0.5067, 0.5874], ["Si", 0.165, 0.8364, 0.5873], ["Si", 0.0004, 0.0028, 0.5891], ["Si", 0.1726, 0.342, 0.5906], ["Si", 0.3284, 0.6732, 0.5878], ["Si", 0.3335, 0.1687, 0.5873], ["Si", 0.4968, 0.4981, 0.5881], ["Si", 0.658, 0.8291, 0.5924], ["Si", 0.4988, 0.0051, 0.5897], ["Si", 0.6629, 0.3332, 0.5894], ["Si", 0.8321, 0.6712, 0.5883], ["Si", 0.8345, 0.1714, 0.5909], ["C", 0.1647, 0.6708, 0.573], ["C", 0.3327, 0.0016, 0.5747], ["C", 0.1668, 0.1719, 0.5762], ["C", 0.3336, 0.5062, 0.5755], ["C", 0.4995, 0.8379, 0.5768], ["C", 0.4999, 0.3348, 0.5743], ["C", 0.663, 0.6681, 0.5762], ["C", 0.8286, 0.9991, 0.5782], ["C", 0.6679, 0.1691, 0.5761], ["C", 0.8301, 0.5008, 0.5763], ["C", 0.9991, 0.8368, 0.5749], ["C", 0.0021, 0.3363, 0.5769], ["Si", 0.1665, 0.6673, 0.5338], ["Si", 0.3334, 0.0, 0.5345], ["Si", 0.1666, 0.1679, 0.5351], ["Si", 0.333, 0.5008, 0.5349], ["Si", 0.5005, 0.8345, 0.5354], ["Si", 0.5003, 0.3336, 0.5344], ["Si", 0.6658, 0.6674, 0.5352], ["Si", 0.8316, 0.9993, 0.536], ["Si", 0.667, 0.167, 0.5353], ["Si", 0.8322, 0.4998, 0.5351], ["Si", 0.9999, 0.834, 0.5346], ["Si", 0.0005, 0.3335, 0.5354], ["C", 0.1667, 0.5, 0.5215], ["C", 0.3333, 0.8333, 0.5215], ["C", 0.1667, 1.0, 0.5215], ["C", 0.3333, 0.3333, 0.5215], ["C", 0.5, 0.6667, 0.5215], ["C", 0.5, 0.1667, 0.5215], ["C", 0.6667, 0.5, 0.5215], ["C", 0.8333, 0.8333, 0.5215], ["C", 0.6667, 1.0, 0.5215], ["C", 0.8333, 0.3333, 0.5215], ["C", 0.0, 0.6667, 0.5215], ["C", 0.0, 0.1667, 0.5215], ["Si", 0.1667, 0.5, 0.4808], ["Si", 0.3333, 0.8333, 0.4808], ["Si", 0.1667, 1.0, 0.4808], ["Si", 0.3333, 0.3333, 0.4808], ["Si", 0.5, 0.6667, 0.4808], ["Si", 0.5, 0.1667, 0.4808], ["Si", 0.6667, 0.5, 0.4808], ["Si", 0.8333, 0.8333, 0.4808], ["Si", 0.6667, 1.0, 0.4808], ["Si", 0.8333, 0.3333, 0.4808], ["Si", 0.0, 0.6667, 0.4808], ["Si", 0.0, 0.1667, 0.4808], ["C", 0.1667, 0.6667, 0.4672], ["C", 0.3333, 0.0, 0.4672], ["C", 0.1667, 0.1667, 0.4672], ["C", 0.3333, 0.5, 0.4672], ["C", 0.5, 0.8333, 0.4672], ["C", 0.5, 0.3333, 0.4672], ["C", 0.6667, 0.6667, 0.4672], ["C", 0.8333, 0.0, 0.4672], ["C", 0.6667, 0.1667, 0.4672], ["C", 0.8333, 0.5, 0.4672], ["C", 0.0, 0.8333, 0.4672], ["C", 0.0, 0.3333, 0.4672], ["Si", 0.1667, 0.6667, 0.4267], ["Si", 0.3333, 0.0, 0.4267], ["Si", 0.1667, 0.1667, 0.4267], ["Si", 0.3333, 0.5, 0.4267], ["Si", 0.5, 0.8333, 0.4267], ["Si", 0.5, 0.3333, 0.4267], ["Si", 0.6667, 0.6667, 0.4267], ["Si", 0.8333, 0.0, 0.4267], ["Si", 0.6667, 0.1667, 0.4267], ["Si", 0.8333, 0.5, 0.4267], ["Si", 0.0, 0.8333, 0.4267], ["Si", 0.0, 0.3333, 0.4267], ["C", 1.0, 0.5, 0.4133], ["C", 0.1667, 0.8333, 0.4133], ["C", 0.0, 0.0, 0.4133], ["C", 0.1667, 0.3333, 0.4133], ["C", 0.3333, 0.6667, 0.4133], ["C", 0.3333, 0.1667, 0.4133], ["C", 0.5, 0.5, 0.4133], ["C", 0.6667, 0.8333, 0.4133], ["C", 0.5, 1.0, 0.4133], ["C", 0.6667, 0.3333, 0.4133], ["C", 0.8333, 0.6667, 0.4133], ["C", 0.8333, 0.1667, 0.4133], ["Si", 1.0, 0.5, 0.3726], ["Si", 0.1667, 0.8333, 0.3726], ["Si", 0.0, 0.0, 0.3726], ["Si", 0.1667, 0.3333, 0.3726], ["Si", 0.3333, 0.6667, 0.3726], ["Si", 0.3333, 0.1667, 0.3726], ["Si", 0.5, 0.5, 0.3726], ["Si", 0.6667, 0.8333, 0.3726], ["Si", 0.5, 1.0, 0.3726], ["Si", 0.6667, 0.3333, 0.3726], ["Si", 0.8333, 0.6667, 0.3726], ["Si", 0.8333, 0.1667, 0.3726], ["C", 0.1667, 0.6667, 0.359], ["C", 0.3333, 0.0, 0.359], ["C", 0.1667, 0.1667, 0.359], ["C", 0.3333, 0.5, 0.359], ["C", 0.5, 0.8333, 0.359], ["C", 0.5, 0.3333, 0.359], ["C", 0.6667, 0.6667, 0.359], ["C", 0.8333, 0.0, 0.359], ["C", 0.6667, 0.1667, 0.359], ["C", 0.8333, 0.5, 0.359], ["C", 0.0, 0.8333, 0.359], ["C", 0.0, 0.3333, 0.359], ["H", 0.1667, 0.6667, 0.336], ["H", 0.3333, 0.0, 0.336], ["H", 0.1667, 0.1667, 0.336], ["H", 0.3333, 0.5, 0.336], ["H", 0.5, 0.8333, 0.336], ["H", 0.5, 0.3333, 0.336], ["H", 0.6667, 0.6667, 0.336], ["H", 0.8333, 0.0, 0.336], ["H", 0.6667, 0.1667, 0.336], ["H", 0.8333, 0.5, 0.336], ["H", 0.0, 0.8333, 0.336], ["H", 0.0, 0.3333, 0.336], ["Si", 0.0061, 0.502, 0.0004], ["Si", 0.1677, 0.8428, 0.0009], ["Si", 0.9978, 0.0026, 0.0012], ["Si", 0.1653, 0.334, 0.0016], ["Si", 0.3328, 0.6644, 1.0], ["Si", 0.3393, 0.1702, 0.9995], ["Si", 0.4931, 0.4931, 0.9983], ["Si", 0.6725, 0.8386, 1.0], ["Si", 0.4884, 0.9885, 0.9983], ["Si", 0.6751, 0.3457, 0.9979], ["Si", 0.842, 0.6703, 0.0015], ["Si", 0.8336, 0.1658, 0.0014], ["C", 0.1695, 0.6727, 0.0132], ["C", 0.3354, 0.0043, 0.0141], ["C", 0.1694, 0.1678, 0.0127], ["C", 0.3336, 0.4999, 0.0142], ["C", 0.5017, 0.831, 0.0127], ["C", 0.5047, 0.3359, 0.013], ["C", 0.6661, 0.665, 0.0108], ["C", 0.8335, 0.0013, 0.0156], ["C", 0.6624, 0.1664, 0.0098], ["C", 0.8395, 0.502, 0.0141], ["C", 0.0015, 0.8391, 0.0146], ["C", 0.9986, 0.3331, 0.0146], ["Si", 0.1671, 0.6678, 0.054], ["Si", 0.3342, 0.0011, 0.0543], ["Si", 0.1674, 0.1668, 0.054], ["Si", 0.3338, 0.5002, 0.0544], ["Si", 0.5003, 0.8329, 0.0538], ["Si", 0.5011, 0.3339, 0.0538], ["Si", 0.6658, 0.666, 0.0533], ["Si", 0.8332, 0.0, 0.0551], ["Si", 0.665, 0.1667, 0.0529], ["Si", 0.8343, 0.4998, 0.0544], ["Si", 0.0004, 0.8344, 0.0547], ["Si", 0.9996, 0.3333, 0.0547], ["C", 0.1667, 0.5, 0.0675], ["C", 0.3333, 0.8333, 0.0675], ["C", 0.1667, 1.0, 0.0675], ["C", 0.3333, 0.3333, 0.0675], ["C", 0.5, 0.6667, 0.0675], ["C", 0.5, 0.1667, 0.0675], ["C", 0.6667, 0.5, 0.0675], ["C", 0.8333, 0.8333, 0.0675], ["C", 0.6667, 1.0, 0.0675], ["C", 0.8333, 0.3333, 0.0675], ["C", 0.0, 0.6667, 0.0675], ["C", 0.0, 0.1667, 0.0675], ["Si", 0.1667, 0.5, 0.1082], ["Si", 0.3333, 0.8333, 0.1082], ["Si", 0.1667, 1.0, 0.1082], ["Si", 0.3333, 0.3333, 0.1082], ["Si", 0.5, 0.6667, 0.1082], ["Si", 0.5, 0.1667, 0.1082], ["Si", 0.6667, 0.5, 0.1082], ["Si", 0.8333, 0.8333, 0.1082], ["Si", 0.6667, 1.0, 0.1082], ["Si", 0.8333, 0.3333, 0.1082], ["Si", 0.0, 0.6667, 0.1082], ["Si", 0.0, 0.1667, 0.1082], ["C", 0.1667, 0.6667, 0.1218], ["C", 0.3333, 0.0, 0.1218], ["C", 0.1667, 0.1667, 0.1218], ["C", 0.3333, 0.5, 0.1218], ["C", 0.5, 0.8333, 0.1218], ["C", 0.5, 0.3333, 0.1218], ["C", 0.6667, 0.6667, 0.1218], ["C", 0.8333, 0.0, 0.1218], ["C", 0.6667, 0.1667, 0.1218], ["C", 0.8333, 0.5, 0.1218], ["C", 0.0, 0.8333, 0.1218], ["C", 0.0, 0.3333, 0.1218], ["Si", 0.1667, 0.6667, 0.1624], ["Si", 0.3333, 0.0, 0.1624], ["Si", 0.1667, 0.1667, 0.1624], ["Si", 0.3333, 0.5, 0.1624], ["Si", 0.5, 0.8333, 0.1624], ["Si", 0.5, 0.3333, 0.1624], ["Si", 0.6667, 0.6667, 0.1624], ["Si", 0.8333, 0.0, 0.1624], ["Si", 0.6667, 0.1667, 0.1624], ["Si", 0.8333, 0.5, 0.1624], ["Si", 0.0, 0.8333, 0.1624], ["Si", 0.0, 0.3333, 0.1624], ["C", 1.0, 0.5, 0.1758], ["C", 0.1667, 0.8333, 0.1758], ["C", 0.0, 0.0, 0.1758], ["C", 0.1667, 0.3333, 0.1758], ["C", 0.3333, 0.6667, 0.1758], ["C", 0.3333, 0.1667, 0.1758], ["C", 0.5, 0.5, 0.1758], ["C", 0.6667, 0.8333, 0.1758], ["C", 0.5, 1.0, 0.1758], ["C", 0.6667, 0.3333, 0.1758], ["C", 0.8333, 0.6667, 0.1758], ["C", 0.8333, 0.1667, 0.1758], ["Si", 1.0, 0.5, 0.2165], ["Si", 0.1667, 0.8333, 0.2165], ["Si", 0.0, 0.0, 0.2165], ["Si", 0.1667, 0.3333, 0.2165], ["Si", 0.3333, 0.6667, 0.2165], ["Si", 0.3333, 0.1667, 0.2165], ["Si", 0.5, 0.5, 0.2165], ["Si", 0.6667, 0.8333, 0.2165], ["Si", 0.5, 1.0, 0.2165], ["Si", 0.6667, 0.3333, 0.2165], ["Si", 0.8333, 0.6667, 0.2165], ["Si", 0.8333, 0.1667, 0.2165], ["C", 0.1667, 0.6667, 0.23], ["C", 0.3333, 0.0, 0.23], ["C", 0.1667, 0.1667, 0.23], ["C", 0.3333, 0.5, 0.23], ["C", 0.5, 0.8333, 0.23], ["C", 0.5, 0.3333, 0.23], ["C", 0.6667, 0.6667, 0.23], ["C", 0.8333, 0.0, 0.23], ["C", 0.6667, 0.1667, 0.23], ["C", 0.8333, 0.5, 0.23], ["C", 0.0, 0.8333, 0.23], ["C", 0.0, 0.3333, 0.23], ["H", 0.1667, 0.6667, 0.253], ["H", 0.3333, 0.0, 0.253], ["H", 0.1667, 0.1667, 0.253], ["H", 0.3333, 0.5, 0.253], ["H", 0.5, 0.8333, 0.253], ["H", 0.5, 0.3333, 0.253], ["H", 0.6667, 0.6667, 0.253], ["H", 0.8333, 0.0, 0.253], ["H", 0.6667, 0.1667, 0.253], ["H", 0.8333, 0.5, 0.253], ["H", 0.0, 0.8333, 0.253], ["H", 0.0, 0.3333, 0.253], ["O", 0.9662, 0.7645, 0.8885], ["Si", 0.0153, 0.0067, 0.6581], ["O", 0.9293, 0.5156, 0.7126], ["Si", 0.4863, 0.0206, 0.8934], ["O", 0.3064, 0.1891, 0.7739], ["O", 0.756, 0.1708, 0.681], ["O", 0.2218, 0.3612, 0.8671], ["O", 0.1483, 0.9134, 0.7432], ["O", 0.8521, 0.5566, 0.6658], ["O", 0.2639, 0.2866, 0.921], ["O", 0.1998, 0.3625, 0.626], ["O", 0.3951, 0.0246, 0.9207], ["O", 0.5656, 0.8024, 0.8442], ["O", 0.5225, 0.3517, 0.9165], ["Si", 0.9537, 0.4515, 0.7425], ["O", 0.8307, 0.3726, 0.768], ["O", 0.0348, 0.7738, 0.7878], ["Si", 0.3494, 0.4381, 0.6459], ["O", 0.6302, 0.8092, 0.6279], ["P", 0.2106, 0.2672, 0.7773], ["O", 0.3681, 0.5496, 0.8247], ["O", 0.5017, 0.7787, 0.7891], ["O", 0.9736, 0.0059, 0.966], ["O", 0.9083, 0.5476, 0.9214], ["O", 0.188, 0.7634, 0.9214], ["Si", 0.3103, 0.9153, 0.8361], ["Si", 0.2208, 0.4034, 0.8333], ["O", 0.8682, 0.7644, 0.8355], ["O", 0.1434, 0.8701, 0.8369], ["Si", 0.2049, 0.085, 0.7462], ["O", 0.842, 0.1855, 0.626], ["O", 0.4353, 0.9311, 0.9652], ["Si", 0.782, 0.1746, 0.7154], ["O", 0.4598, 0.4557, 0.9638], ["O", 0.6815, 0.749, 0.7273], ["O", 0.4801, 0.4759, 0.6228], ["Si", 0.2971, 0.8962, 0.943], ["O", 0.6914, 0.5688, 0.8742], ["O", 0.4487, 0.5378, 0.8983], ["Si", 0.1452, 0.7811, 0.7629], ["O", 0.5542, 0.9124, 0.8947], ["O", 0.9166, 0.8429, 0.6695], ["O", 0.6569, 0.1994, 0.7304], ["O", 0.8508, 0.0289, 0.9204], ["O", 0.8705, 0.359, 0.8647], ["O", 0.1629, 0.8234, 0.6227], ["O", 0.401, 0.5955, 0.6605], ["Si", 0.3176, 0.1823, 0.6833], ["P", 0.842, 0.0129, 0.9513], ["O", 0.7652, 0.0164, 0.7225], ["O", 0.0229, 0.5372, 0.6218], ["P", 0.5147, 0.2187, 0.8162], ["O", 0.9873, 0.3888, 0.6677], ["O", 0.1722, 0.0512, 0.6702], ["O", 0.5984, 0.8428, 0.6845], ["O", 0.3508, 0.1685, 0.6221], ["O", 0.3106, 0.6358, 0.9649], ["O", 0.3735, 0.9699, 0.8673], ["Si", 0.0038, 0.4973, 0.8499], ["O", 0.4573, 0.171, 0.6714], ["Si", 0.9977, 0.7466, 0.8215], ["O", 0.1745, 0.877, 0.9665], ["Si", 0.6703, 0.2228, 0.7652], ["Si", 0.6629, 0.9081, 0.8699], ["O", 0.0886, 0.6064, 0.8763], ["Si", 0.1624, 0.6808, 0.6358], ["O", 0.4631, 0.3054, 0.8307], ["O", 0.0295, 0.4958, 0.9654], ["O", 0.9539, 0.581, 0.8282], ["O", 0.8402, 0.1466, 0.9663], ["O", 0.1852, 0.4776, 0.9173], ["O", 0.0845, 0.609, 0.7548], ["Si", 0.2764, 0.414, 0.8996], ["Si", 0.4856, 0.8865, 0.7671], ["O", 0.3536, 0.1796, 0.964], ["Si", 0.8925, 0.2185, 0.6594], ["Si", 0.3995, 0.3139, 0.9414], ["Si", 0.7937, 0.5475, 0.9442], ["O", 0.0104, 0.0062, 0.6236], ["O", 0.1786, 0.2653, 0.8108], ["Si", 0.0397, 0.6746, 0.9022], ["O", 0.3187, 0.8526, 0.7687], ["O", 0.6117, 0.0533, 0.7753], ["Si", 0.817, 0.6806, 0.657], ["O", 0.7026, 0.8746, 0.9647], ["O", 0.7653, 0.8437, 0.8791], ["O", 0.9681, 0.1237, 0.6682], ["O", 0.7022, 0.3942, 0.9633], ["O", 0.4017, 0.0509, 0.814], ["O", 0.1333, 0.6639, 0.67], ["O", 0.2591, 0.4106, 0.765], ["Si", 0.4903, 0.1693, 0.6376], ["O", 0.3352, 0.3336, 0.672], ["O", 0.3066, 0.6863, 0.6224], ["Si", 0.726, 0.2092, 0.8599], ["Si", 0.824, 0.7369, 0.8695], ["O", 0.652, 0.2222, 0.83], ["Si", 0.57, 0.7236, 0.6592], ["Si", 0.9734, 0.526, 0.6793], ["O", 0.8323, 0.6875, 0.6224], ["Si", 0.1694, 0.4901, 0.9515], ["O", 0.6372, 0.3105, 0.6247], ["O", 0.5087, 0.851, 0.7338], ["O", 0.6561, 0.6385, 0.6663], ["O", 0.0923, 0.4411, 0.8312], ["O", 0.3197, 0.7737, 0.8271], ["O", 0.6975, 0.6069, 0.9286], ["P", 0.6416, 0.8541, 0.7178], ["O", 0.6186, 0.1817, 0.8867], ["O", 0.4956, 0.0276, 0.625], ["O", 0.1603, 0.3474, 0.9668], ["O", 0.0851, 0.135, 0.7579], ["Si", 0.5881, 0.5153, 0.9024], ["O", 0.7536, 0.0733, 0.8573], ["O", 0.2981, 0.1663, 0.7178], ["Si", 0.4388, 0.7227, 0.8211], ["O", 0.5703, 0.2667, 0.7844], ["O", 0.8781, 0.6755, 0.9677], ["O", 0.9394, 0.299, 0.7286]]}, "structure_after_r2scan": {"lattice_angstrom": [[9.228, 5.328, 0.0], [-9.228, 5.328, 0.0], [0.0, 0.0, 46.524]], "sites_fractional": [["Si", 0.9998, 0.5037, 0.5875], ["Si", 0.1638, 0.8335, 0.5876], ["Si", 0.9989, 0.9998, 0.589], ["Si", 0.1707, 0.3385, 0.5904], ["Si", 0.3271, 0.67, 0.5879], ["Si", 0.3322, 0.1658, 0.5873], ["Si", 0.4949, 0.4946, 0.588], ["Si", 0.6564, 0.8255, 0.5922], ["Si", 0.4977, 0.0024, 0.5895], ["Si", 0.6615, 0.3304, 0.5894], ["Si", 0.8309, 0.6679, 0.5885], ["Si", 0.8331, 0.1684, 0.5906], ["C", 0.1636, 0.6681, 0.5731], ["C", 0.3312, 0.9989, 0.5747], ["C", 0.1655, 0.169, 0.5761], ["C", 0.3323, 0.5038, 0.5754], ["C", 0.4982, 0.8352, 0.5768], ["C", 0.4986, 0.3323, 0.5742], ["C", 0.6621, 0.665, 0.5763], ["C", 0.8275, 0.9967, 0.5781], ["C", 0.6671, 0.1668, 0.576], ["C", 0.829, 0.4984, 0.5762], ["C", 0.9979, 0.8341, 0.575], ["C", 0.0006, 0.334, 0.5768], ["Si", 0.1663, 0.667, 0.5339], ["Si", 0.333, 0.9994, 0.5346], ["Si", 0.1665, 0.1674, 0.5352], ["Si", 0.3328, 0.5006, 0.5349], ["Si", 0.5002, 0.834, 0.5355], ["Si", 0.5002, 0.3332, 0.5344], ["Si", 0.6656, 0.6667, 0.5353], ["Si", 0.8313, 0.9986, 0.536], ["Si", 0.6669, 0.1666, 0.5353], ["Si", 0.8319, 0.4992, 0.5352], ["Si", 0.9998, 0.8334, 0.5348], ["Si", 0.0004, 0.3332, 0.5355], ["C", 0.1667, 0.5, 0.5215], ["C", 0.3333, 0.8333, 0.5215], ["C", 0.1667, 1.0, 0.5215], ["C", 0.3333, 0.3333, 0.5215], ["C", 0.5, 0.6667, 0.5215], ["C", 0.5, 0.1667, 0.5215], ["C", 0.6667, 0.5, 0.5215], ["C", 0.8333, 0.8333, 0.5215], ["C", 0.6667, 1.0, 0.5215], ["C", 0.8333, 0.3333, 0.5215], ["C", 0.0, 0.6667, 0.5215], ["C", 0.0, 0.1667, 0.5215], ["Si", 0.1667, 0.5, 0.4808], ["Si", 0.3333, 0.8333, 0.4808], ["Si", 0.1667, 1.0, 0.4808], ["Si", 0.3333, 0.3333, 0.4808], ["Si", 0.5, 0.6667, 0.4808], ["Si", 0.5, 0.1667, 0.4808], ["Si", 0.6667, 0.5, 0.4808], ["Si", 0.8333, 0.8333, 0.4808], ["Si", 0.6667, 1.0, 0.4808], ["Si", 0.8333, 0.3333, 0.4808], ["Si", 0.0, 0.6667, 0.4808], ["Si", 0.0, 0.1667, 0.4808], ["C", 0.1667, 0.6667, 0.4672], ["C", 0.3333, 0.0, 0.4672], ["C", 0.1667, 0.1667, 0.4672], ["C", 0.3333, 0.5, 0.4672], ["C", 0.5, 0.8333, 0.4672], ["C", 0.5, 0.3333, 0.4672], ["C", 0.6667, 0.6667, 0.4672], ["C", 0.8333, 0.0, 0.4672], ["C", 0.6667, 0.1667, 0.4672], ["C", 0.8333, 0.5, 0.4672], ["C", 0.0, 0.8333, 0.4672], ["C", 0.0, 0.3333, 0.4672], ["Si", 0.1667, 0.6667, 0.4267], ["Si", 0.3333, 0.0, 0.4267], ["Si", 0.1667, 0.1667, 0.4267], ["Si", 0.3333, 0.5, 0.4267], ["Si", 0.5, 0.8333, 0.4267], ["Si", 0.5, 0.3333, 0.4267], ["Si", 0.6667, 0.6667, 0.4267], ["Si", 0.8333, 0.0, 0.4267], ["Si", 0.6667, 0.1667, 0.4267], ["Si", 0.8333, 0.5, 0.4267], ["Si", 0.0, 0.8333, 0.4267], ["Si", 0.0, 0.3333, 0.4267], ["C", 1.0, 0.5, 0.4133], ["C", 0.1667, 0.8333, 0.4133], ["C", 0.0, 0.0, 0.4133], ["C", 0.1667, 0.3333, 0.4133], ["C", 0.3333, 0.6667, 0.4133], ["C", 0.3333, 0.1667, 0.4133], ["C", 0.5, 0.5, 0.4133], ["C", 0.6667, 0.8333, 0.4133], ["C", 0.5, 1.0, 0.4133], ["C", 0.6667, 0.3333, 0.4133], ["C", 0.8333, 0.6667, 0.4133], ["C", 0.8333, 0.1667, 0.4133], ["Si", 1.0, 0.5, 0.3726], ["Si", 0.1667, 0.8333, 0.3726], ["Si", 0.0, 0.0, 0.3726], ["Si", 0.1667, 0.3333, 0.3726], ["Si", 0.3333, 0.6667, 0.3726], ["Si", 0.3333, 0.1667, 0.3726], ["Si", 0.5, 0.5, 0.3726], ["Si", 0.6667, 0.8333, 0.3726], ["Si", 0.5, 1.0, 0.3726], ["Si", 0.6667, 0.3333, 0.3726], ["Si", 0.8333, 0.6667, 0.3726], ["Si", 0.8333, 0.1667, 0.3726], ["C", 0.1667, 0.6667, 0.359], ["C", 0.3333, 0.0, 0.359], ["C", 0.1667, 0.1667, 0.359], ["C", 0.3333, 0.5, 0.359], ["C", 0.5, 0.8333, 0.359], ["C", 0.5, 0.3333, 0.359], ["C", 0.6667, 0.6667, 0.359], ["C", 0.8333, 0.0, 0.359], ["C", 0.6667, 0.1667, 0.359], ["C", 0.8333, 0.5, 0.359], ["C", 0.0, 0.8333, 0.359], ["C", 0.0, 0.3333, 0.359], ["H", 0.1667, 0.6667, 0.336], ["H", 0.3333, 0.0, 0.336], ["H", 0.1667, 0.1667, 0.336], ["H", 0.3333, 0.5, 0.336], ["H", 0.5, 0.8333, 0.336], ["H", 0.5, 0.3333, 0.336], ["H", 0.6667, 0.6667, 0.336], ["H", 0.8333, 0.0, 0.336], ["H", 0.6667, 0.1667, 0.336], ["H", 0.8333, 0.5, 0.336], ["H", 0.0, 0.8333, 0.336], ["H", 0.0, 0.3333, 0.336], ["Si", 0.0069, 0.499, 0.0003], ["Si", 0.1677, 0.8385, 0.0006], ["Si", 0.9981, 0.9999, 0.0011], ["Si", 0.1659, 0.331, 0.0016], ["Si", 0.3335, 0.662, 0.0], ["Si", 0.3396, 0.1664, 0.9998], ["Si", 0.4938, 0.4897, 0.9984], ["Si", 0.6724, 0.8356, 0.9999], ["Si", 0.4889, 0.9857, 0.9984], ["Si", 0.6751, 0.3414, 0.9983], ["Si", 0.8416, 0.6668, 0.0009], ["Si", 0.8338, 0.163, 0.001], ["C", 0.1699, 0.67, 0.0132], ["C", 0.335, 0.0006, 0.0142], ["C", 0.1697, 0.165, 0.0127], ["C", 0.3343, 0.4975, 0.0141], ["C", 0.5023, 0.8286, 0.0128], ["C", 0.505, 0.3329, 0.0132], ["C", 0.6665, 0.6626, 0.0107], ["C", 0.8338, 0.9991, 0.0154], ["C", 0.6629, 0.1635, 0.0099], ["C", 0.8399, 0.4995, 0.0141], ["C", 0.0014, 0.8359, 0.0141], ["C", 0.9986, 0.3299, 0.0145], ["Si", 0.1671, 0.6674, 0.0539], ["Si", 0.334, 0.0005, 0.0542], ["Si", 0.1673, 0.1662, 0.0539], ["Si", 0.334, 0.4998, 0.0542], ["Si", 0.5003, 0.8323, 0.0538], ["Si", 0.5012, 0.3333, 0.0538], ["Si", 0.6658, 0.6654, 0.0532], ["Si", 0.8333, 0.9997, 0.0549], ["Si", 0.665, 0.166, 0.0529], ["Si", 0.8346, 0.4994, 0.0542], ["Si", 0.0003, 0.8339, 0.0544], ["Si", 0.9993, 0.3326, 0.0545], ["C", 0.1667, 0.5, 0.0675], ["C", 0.3333, 0.8333, 0.0675], ["C", 0.1667, 1.0, 0.0675], ["C", 0.3333, 0.3333, 0.0675], ["C", 0.5, 0.6667, 0.0675], ["C", 0.5, 0.1667, 0.0675], ["C", 0.6667, 0.5, 0.0675], ["C", 0.8333, 0.8333, 0.0675], ["C", 0.6667, 1.0, 0.0675], ["C", 0.8333, 0.3333, 0.0675], ["C", 0.0, 0.6667, 0.0675], ["C", 0.0, 0.1667, 0.0675], ["Si", 0.1667, 0.5, 0.1082], ["Si", 0.3333, 0.8333, 0.1082], ["Si", 0.1667, 1.0, 0.1082], ["Si", 0.3333, 0.3333, 0.1082], ["Si", 0.5, 0.6667, 0.1082], ["Si", 0.5, 0.1667, 0.1082], ["Si", 0.6667, 0.5, 0.1082], ["Si", 0.8333, 0.8333, 0.1082], ["Si", 0.6667, 1.0, 0.1082], ["Si", 0.8333, 0.3333, 0.1082], ["Si", 0.0, 0.6667, 0.1082], ["Si", 0.0, 0.1667, 0.1082], ["C", 0.1667, 0.6667, 0.1218], ["C", 0.3333, 0.0, 0.1218], ["C", 0.1667, 0.1667, 0.1218], ["C", 0.3333, 0.5, 0.1218], ["C", 0.5, 0.8333, 0.1218], ["C", 0.5, 0.3333, 0.1218], ["C", 0.6667, 0.6667, 0.1218], ["C", 0.8333, 0.0, 0.1218], ["C", 0.6667, 0.1667, 0.1218], ["C", 0.8333, 0.5, 0.1218], ["C", 0.0, 0.8333, 0.1218], ["C", 0.0, 0.3333, 0.1218], ["Si", 0.1667, 0.6667, 0.1624], ["Si", 0.3333, 0.0, 0.1624], ["Si", 0.1667, 0.1667, 0.1624], ["Si", 0.3333, 0.5, 0.1624], ["Si", 0.5, 0.8333, 0.1624], ["Si", 0.5, 0.3333, 0.1624], ["Si", 0.6667, 0.6667, 0.1624], ["Si", 0.8333, 0.0, 0.1624], ["Si", 0.6667, 0.1667, 0.1624], ["Si", 0.8333, 0.5, 0.1624], ["Si", 0.0, 0.8333, 0.1624], ["Si", 0.0, 0.3333, 0.1624], ["C", 1.0, 0.5, 0.1758], ["C", 0.1667, 0.8333, 0.1758], ["C", 0.0, 0.0, 0.1758], ["C", 0.1667, 0.3333, 0.1758], ["C", 0.3333, 0.6667, 0.1758], ["C", 0.3333, 0.1667, 0.1758], ["C", 0.5, 0.5, 0.1758], ["C", 0.6667, 0.8333, 0.1758], ["C", 0.5, 1.0, 0.1758], ["C", 0.6667, 0.3333, 0.1758], ["C", 0.8333, 0.6667, 0.1758], ["C", 0.8333, 0.1667, 0.1758], ["Si", 1.0, 0.5, 0.2165], ["Si", 0.1667, 0.8333, 0.2165], ["Si", 0.0, 0.0, 0.2165], ["Si", 0.1667, 0.3333, 0.2165], ["Si", 0.3333, 0.6667, 0.2165], ["Si", 0.3333, 0.1667, 0.2165], ["Si", 0.5, 0.5, 0.2165], ["Si", 0.6667, 0.8333, 0.2165], ["Si", 0.5, 1.0, 0.2165], ["Si", 0.6667, 0.3333, 0.2165], ["Si", 0.8333, 0.6667, 0.2165], ["Si", 0.8333, 0.1667, 0.2165], ["C", 0.1667, 0.6667, 0.23], ["C", 0.3333, 0.0, 0.23], ["C", 0.1667, 0.1667, 0.23], ["C", 0.3333, 0.5, 0.23], ["C", 0.5, 0.8333, 0.23], ["C", 0.5, 0.3333, 0.23], ["C", 0.6667, 0.6667, 0.23], ["C", 0.8333, 0.0, 0.23], ["C", 0.6667, 0.1667, 0.23], ["C", 0.8333, 0.5, 0.23], ["C", 0.0, 0.8333, 0.23], ["C", 0.0, 0.3333, 0.23], ["H", 0.1667, 0.6667, 0.253], ["H", 0.3333, 0.0, 0.253], ["H", 0.1667, 0.1667, 0.253], ["H", 0.3333, 0.5, 0.253], ["H", 0.5, 0.8333, 0.253], ["H", 0.5, 0.3333, 0.253], ["H", 0.6667, 0.6667, 0.253], ["H", 0.8333, 0.0, 0.253], ["H", 0.6667, 0.1667, 0.253], ["H", 0.8333, 0.5, 0.253], ["H", 0.0, 0.8333, 0.253], ["H", 0.0, 0.3333, 0.253], ["O", 0.9693, 0.743, 0.8879], ["Si", 0.0124, 0.0005, 0.6578], ["O", 0.9278, 0.4996, 0.7134], ["Si", 0.4901, 0.9977, 0.8939], ["O", 0.3147, 0.179, 0.7732], ["O", 0.7525, 0.1568, 0.6807], ["O", 0.2208, 0.3419, 0.868], ["O", 0.1632, 0.8973, 0.7444], ["O", 0.8522, 0.5544, 0.6676], ["O", 0.2656, 0.2765, 0.9219], ["O", 0.1958, 0.3561, 0.6259], ["O", 0.3926, 0.0048, 0.9196], ["O", 0.5658, 0.7779, 0.8461], ["O", 0.5221, 0.3355, 0.9168], ["Si", 0.9558, 0.4318, 0.7424], ["O", 0.8356, 0.3484, 0.7684], ["O", 0.043, 0.7513, 0.7883], ["Si", 0.3447, 0.4289, 0.6458], ["O", 0.6261, 0.8008, 0.6277], ["P", 0.2073, 0.2423, 0.7785], ["O", 0.3744, 0.5244, 0.8252], ["O", 0.5123, 0.7572, 0.7906], ["O", 0.9732, 0.0016, 0.9657], ["O", 0.9081, 0.5304, 0.9218], ["O", 0.1882, 0.7449, 0.9218], ["Si", 0.3137, 0.8872, 0.8362], ["Si", 0.2239, 0.3818, 0.8339], ["O", 0.872, 0.7439, 0.8354], ["O", 0.1472, 0.8426, 0.8378], ["Si", 0.2083, 0.0661, 0.747], ["O", 0.8395, 0.1798, 0.6258], ["O", 0.4353, 0.9254, 0.9655], ["Si", 0.782, 0.1576, 0.7149], ["O", 0.4621, 0.4493, 0.9637], ["O", 0.6979, 0.7363, 0.7248], ["O", 0.4749, 0.4689, 0.6226], ["Si", 0.2965, 0.8817, 0.9431], ["O", 0.6936, 0.5442, 0.8736], ["O", 0.4521, 0.5219, 0.8973], ["Si", 0.1538, 0.7594, 0.7634], ["O", 0.5564, 0.8884, 0.8965], ["O", 0.9083, 0.8378, 0.6692], ["O", 0.6573, 0.1791, 0.731], ["O", 0.8476, 0.0186, 0.9202], ["O", 0.8745, 0.3325, 0.8642], ["O", 0.1617, 0.8185, 0.623], ["O", 0.3967, 0.586, 0.6607], ["Si", 0.313, 0.1714, 0.6832], ["P", 0.841, 0.0073, 0.9512], ["O", 0.7679, 0.0007, 0.7217], ["O", 0.0208, 0.5332, 0.6219], ["P", 0.5187, 0.1877, 0.8171], ["O", 0.9812, 0.3808, 0.6675], ["O", 0.1686, 0.0406, 0.6696], ["O", 0.5978, 0.8296, 0.6846], ["O", 0.3498, 0.1648, 0.6221], ["O", 0.3128, 0.6332, 0.9649], ["O", 0.3843, 0.9442, 0.8667], ["Si", 0.0063, 0.4742, 0.8501], ["O", 0.4543, 0.1626, 0.6714], ["Si", 0.001, 0.7231, 0.8219], ["O", 0.1744, 0.8677, 0.9659], ["Si", 0.6748, 0.1987, 0.7659], ["Si", 0.6649, 0.8826, 0.8719], ["O", 0.0884, 0.5819, 0.877], ["Si", 0.1603, 0.6755, 0.6361], ["O", 0.4696, 0.2735, 0.8327], ["O", 0.0334, 0.4923, 0.9654], ["O", 0.9534, 0.5566, 0.8287], ["O", 0.84, 0.1419, 0.9658], ["O", 0.1937, 0.472, 0.9176], ["O", 0.0895, 0.5875, 0.7546], ["Si", 0.279, 0.4019, 0.9001], ["Si", 0.4938, 0.8613, 0.7679], ["O", 0.3564, 0.1719, 0.9643], ["Si", 0.8899, 0.2109, 0.6591], ["Si", 0.4023, 0.3058, 0.942], ["Si", 0.7948, 0.5362, 0.9442], ["O", 0.0079, 0.0014, 0.6234], ["O", 0.1825, 0.2408, 0.8123], ["Si", 0.041, 0.6539, 0.9024], ["O", 0.326, 0.8241, 0.769], ["O", 0.6192, 0.0295, 0.7752], ["Si", 0.8141, 0.6738, 0.6571], ["O", 0.7018, 0.8701, 0.9646], ["O", 0.7666, 0.8168, 0.8805], ["O", 0.9697, 0.1204, 0.668], ["O", 0.7026, 0.3855, 0.9635], ["O", 0.4019, 0.0215, 0.8135], ["O", 0.1316, 0.6561, 0.6703], ["O", 0.2412, 0.382, 0.7662], ["Si", 0.4887, 0.1648, 0.6375], ["O", 0.3309, 0.3232, 0.6718], ["O", 0.3044, 0.6811, 0.6226], ["Si", 0.7302, 0.1816, 0.8606], ["Si", 0.8261, 0.7131, 0.8693], ["O", 0.6533, 0.184, 0.8303], ["Si", 0.5662, 0.7125, 0.6587], ["Si", 0.972, 0.5188, 0.6799], ["O", 0.8327, 0.6786, 0.6227], ["Si", 0.173, 0.4864, 0.9516], ["O", 0.635, 0.3066, 0.6247], ["O", 0.5166, 0.8234, 0.7349], ["O", 0.6506, 0.6256, 0.6654], ["O", 0.0984, 0.4234, 0.831], ["O", 0.3208, 0.7446, 0.827], ["O", 0.6987, 0.5921, 0.9274], ["P", 0.6492, 0.8369, 0.7171], ["O", 0.6237, 0.1584, 0.8873], ["O", 0.4945, 0.0239, 0.6248], ["O", 0.1628, 0.3439, 0.9669], ["O", 0.0826, 0.1031, 0.7608], ["Si", 0.5896, 0.4966, 0.9017], ["O", 0.7587, 0.0464, 0.8589], ["O", 0.2887, 0.1486, 0.7176], ["Si", 0.444, 0.698, 0.8221], ["O", 0.574, 0.2392, 0.7855], ["O", 0.8759, 0.6674, 0.967], ["O", 0.9409, 0.2818, 0.7274]]}, "definitions": "The barrier for holes is the channel's valence edge less the insulator's, and that for electrons is the insulator's conduction edge less the channel's. By our own rule, the glass's valence edge passes over one filled level for every 20 anions, which in oxides usually puts it 0.2 to 0.7 eV under the highest, and with nitrogen can put it further. Its conduction edge passes over up to as many empty levels that are spread over fewer than ten atoms.", "run_times": ["r²SCAN and HSE06 on the channel's crystal (8 atoms): 8 s on 16 vCPUs (Intel Xeon).", "melt, quench and vibrations of the glass with PET-MAD, 6 runs (116 atoms): 1,612 to 3,331 s each on 4 vCPUs (AMD EPYC, Intel Xeon).", "r²SCAN relaxation of the glass in the DFT code, 6 runs (116 atoms): 200 to 483 s each on 16 vCPUs (AMD EPYC).", "levels of the glass in the DFT code, once with HSE06 and twice with dielectric-dependent PBE0, 6 runs (116 atoms): 255 to 432 s each on 16 vCPUs (AMD EPYC, Intel Xeon).", "melt and quench of the insulator on the channel with PET-MAD, 10 runs (287 atoms): 837 to 2,538 s each on 16 vCPUs (AMD EPYC, Intel Xeon).", "r²SCAN relaxation of the stack in the DFT code, 10 runs (383 atoms): 173 to 317 s each on 16 vCPUs (AMD EPYC)."]}